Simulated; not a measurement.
{"formula": "NiIr", "space_group": "P-6m2", "property": "magnetic ground state among collinear orders", "method": {"name": "r²SCAN", "program": "dft", "known_error": "On metals of V to Ni other than oxides and halides in our tests, it told rightly whether a magnet has a net moment or is an antiferromagnet in 82 of 96, made strong magnets' net moments 14% too large on average, and gave moments to 13 of 22 that have no magnetic order. Its competing phases and elements may have used any of our builds. Put on one zero, their energies agreed within 0.13 meV per atom in nine of ten, but about one magnetic run in fifty ended in another state."}, "notes": ["The moments are spins alone, and a site's is that within a sphere whose radius is about 0.4 of its atom's shortest bond.", "The values with spin–orbit coupling rest on a further run, with no atom moved and the spins started along c. All the others leave it out.", "Moments that are too large can reverse the polarisation's sign, as they do in iron.", "In our tests r²SCAN made most magnetic metals' net moments too large, a few by over half. A weak moment can be several times too large, and even a large one may not be real."], "caution": "Some of these results are doubtful; see the notes after them.", "values": {"magnetic_order": "ferromagnetic", "kind_of_order_is_decided_in_this_method": true, "net_moment_μB_per_formula_unit": 1.6, "magnetisation_T": 0.73, "site_moments_μB": {"Ni": 1.01, "Ir": 0.65}, "spin_polarisation_at_fermi_level_percent": -59, "with_spin_orbit": {"sizes_of_spin_moments_μB": {"Ni": 0.97, "Ir": 0.57}, "net_spin_moment_μB_per_formula_unit": 1.49}, "without_it_on_the_same_k_points": {"sizes_of_spin_moments_μB": {"Ni": 1.01, "Ir": 0.65}, "net_spin_moment_μB_per_formula_unit": 1.6}, "list_of_orders": [{"order": "parallel spins", "energy_meV_per_magnetic_atom": 0}, {"order": "spins opposed in 2/3 of the Ni–Ni pairs at 2.66 Å, all at 4.17 Å and 2/3 at 4.61 Å (0.6 μB on Ni and no moment on Ir)", "energy_meV_per_magnetic_atom": 35}, {"order": "spins opposed in 2/3 of the Ni–Ni pairs at 2.66 Å, none at 4.17 Å and 2/3 at 4.61 Å (0.5 μB on Ni and 0.1 μB on Ir)", "energy_meV_per_magnetic_atom": 42}, {"order": "spins opposed in 2/3 of the Ni–Ni pairs at 2.66 Å, none at 4.17 Å and 1/3 at 4.61 Å (0.3 μB on Ni and 0.1 μB on Ir)", "energy_meV_per_magnetic_atom": 43}]}, "structure": {"cell": {"a": 2.663, "c": 4.168}, "sites": [["Ni", "1a", 0, 0, 0], ["Ir", "1d", "1/3", "2/3", 0.5]], "relaxed_in": "r²SCAN", "starting_structure": "a calculated one from the Alexandria database"}, "ground_state": {"method": "r²SCAN", "program": "dft", "energy_above_hull_meV_per_atom": 72}, "notes_on_the_results": {"notes": ["By their coarse meshes of k-points, the list's energies can be several meV off.", "The polarisation is averaged over about 0.1 eV, and is negative since it favours the minority spin.", "The crystal lies 72 meV per atom above another structure of this formula, one from Alexandria in space group I4_1/amd.", "This is the lowest state found from 11 collinear starts. The list's distances and energies, per Ni or Ir atom, are from rougher runs with fewer k-points, on the structure relaxed from parallel spins. With the two compared states relaxed and with the full k-points, the best other state lies 30 meV per Ni or Ir atom higher. The list leaves out further states, from +43 up."]}}